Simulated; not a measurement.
{"formula": "AgRhIO6", "space_group": "P-31c", "property": "Bader charges", "method": {"name": "r²SCAN, with Bader's analysis of the density", "program": "our DFT code", "known_error": "In our tests on over 100 crystals, our DFT code's and VASP's mean charges of an element differed by 0.01 e in the median, and by about 0.3 e at most, in perchlorates, where our DFT code's match a calculation with all the electrons."}, "notes": ["A Bader charge is not an oxidation state: in a salt it's usually smaller, and in an alloy it also counts how the atoms share the space.", "Our own script averages the atoms' charges, and gives any maximum of the density on a bond between two like atoms of a non-metal or metalloid to those atoms.", "Electrons between the atoms, as in an electride, count as an atom's unless the density has a maximum there.", "The values leave out spin–orbit coupling.", "The remaining notes are on the crystal's structure and ground state.", "Without a U, r²SCAN can turn an insulating oxide or halide with moments into a metal.", "The magnetic orders were compared without spin–orbit coupling, which is strong on Rh, and can change which is lowest.", "r²SCAN can give a metal moments that are too large, or that the real one lacks, and can choose the wrong order."], "caution": "The crystal's structure or ground state is in some doubt; see the notes after the results.", "values": {"mean_charges_e": {"Ag": 0.98, "Rh": 1.59, "I": 3.39, "O": -0.99}, "mean_basin_volumes_Å3": {"Ag": 16.6, "Rh": 11.3, "I": 9.3, "O": 12.8}}, "structure": {"cell": {"a": 5.173, "c": 9.817}, "sites": [["Ag", "2b", 0, 0, 0], ["Rh", "2c", "1/3", "2/3", 0.25], ["I", "2d", "2/3", "1/3", 0.25], ["O", "12i", 0.0106, 0.3756, 0.6406]], "relaxed_in": "r²SCAN", "starting_structure": "a calculated one from the Alexandria database"}, "ground_state": {"method": "r²SCAN", "program": "our DFT code", "energy_above_hull_meV_per_atom": 49, "magnetic_order": "ferromagnetic", "kind_of_order_is_decided_in_this_method": false}, "notes_on_the_results": {"notes": ["The remaining notes are on the crystal's structure and ground state.", "The magnetic order is undecided, since the lowest states are too close to rank with confidence.", "The Ag and Rh ions lie on a symmetry axis and, by a rough count from the net moment, may have their d level partly filled, and no run started from a Jahn–Teller distortion that alternates from ion to ion. So r²SCAN could have missed a gap that needs such a distortion, or an order of the orbitals or charges."]}, "run_times": {"this_property": ["Our DFT code, r²SCAN single point with Bader charges (18 atoms, 500 k-points, spin-polarised): 36 s on 16 vCPUs (Intel Xeon)."]}}